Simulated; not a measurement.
{"guest": "F", "face": "NiAl(110)", "about": "F in place of Ni, from the face inwards. That bears on whether it gathers at the face of a growing film of NiAl, or is buried in it. The face was cut from the crystal with a = 2.88 Å, with Al and Ni outermost.", "method": "Plane-wave PAW DFT in VASP 6.6.1, with its usual datasets at 450 eV. rev-vdW-DF2 made the structures, from the proposals of the learned potential PET-MAD. RPBE, BEEF-vdW and r²SCAN+rVV10 are single points on those, with all lengths scaled to each one's own lattice. The face is an ideal one, in a small cell with no other defect, and energies are electronic unless they say otherwise. The slab is Al36Ni36, 10.3 Å thick with its lowest 24 atoms held, in a cell of 0.70 nm² by 23.7 Å. Its k-mesh is 3×3 for structures and 4×4 shifted for energies, which are extrapolated from a Gaussian smearing of 0.2 eV, and have a dipole correction. The slab's runs have no spin, and each state was tested for a magnet from one start in rev-vdW-DF2. Against rev-vdW-DF2's, lengths are +1.3% in RPBE, +0.7% in BEEF-vdW, -0.7% in r²SCAN+rVV10. The guest is counted from HF less ½ H2, in the gas, and the atom that it replaces from ferromagnetic solid Ni, which needn't be in equilibrium with this compound.", "search": "One Ni atom was replaced in each of 3 of its planes. At each site, PET-MAD relaxed 32 starts up to 1.5 Å off the site, and DFT the lowest one or two that stayed within 2.4 Å of it and left the other atoms on theirs. Any structure in which whole planes of the film had slid was set aside, even if lower, since these values are for the unfaulted film. The guest may be lower between the atoms, on top of the face, or where a neighbour has filled the site, none of which is sought here, and nor is any barrier.", "known_errors": ["Our check against measurements, mostly quoted ones, had only lone atoms in pure metals, with no halogen and only two on a lattice site. It added the interstitials' zero-point energies. For the deepest H's energy against the enthalpy of solution in the bulk, in 14 cases (H), rev-vdW-DF2 was off by a mean 0.11 eV (24% of their mean size), and by 21% in the changes between them, which met our mark. The first figure is 42% in RPBE, 52% in BEEF-vdW and 23% in r²SCAN+rVV10. For the face's state against the deepest, beside the enthalpy of segregation, in 15 cases (C, S, Si and H), rev-vdW-DF2 was off by a mean 0.29 eV (23% of their mean size), and by 56% in the changes between them, which missed our mark. The first figure is 25% in RPBE, 25% in BEEF-vdW and 30% in r²SCAN+rVV10. Those on a lattice site were off by 0.70 eV (50%) and 0.75 eV (79%), against measurements that we had marked beforehand as weak.", "In random samples, the differences between a case's states and tops moved by a mean 0.01 eV (1% of their mean size) and at most 0.10 eV, in 174 cases, with two more k-points each way in rev-vdW-DF2. Lone atoms' formation energies then moved by a mean 0.01 eV (1% of their mean size) and at most 0.14 eV, in 171 cases. The Bader charges' grid wasn't tested.", "Our DFT code, a second code with its own datasets, differed on the energies between states and tops by a mean 0.02 eV (1% of their mean size) and at most 0.14 eV, in 122 cases, and in r²SCAN+rVV10 by a mean 0.02 eV (1% of their mean size) and at most 0.15 eV, in 122 cases. It didn't repeat the formation energies.", "On lattice sites, a larger slab moved those differences in rev-vdW-DF2 by a mean 0.11 eV (13% of their mean size) and at most 0.53 eV, in 18 cases, and the formation energies by a mean 0.09 eV (5% of their mean size) and at most 0.59 eV, in 20 cases.", "Between the atoms, a larger slab moved those differences in rev-vdW-DF2 by a mean 0.08 eV (4% of their mean size) and at most 0.37 eV, in 9 cases, and the formation energies by a mean 0.05 eV (4% of their mean size) and at most 0.20 eV, in 9 cases.", "With three times the starts, on the same potential, 1 of 119 states and 1 of 15 tops were new or over 0.05 eV lower."], "sites": [{"site_under_the_outermost_atoms_Å": 0.2, "the_guest_lies": "beside or over the vacancy, rather than in it", "formation_energy_eV": {"rev-vdW-DF2": -0.55, "RPBE": -0.18, "BEEF-vdW": -0.41, "r²SCAN+rVV10": -0.61, "range": "0.43 eV, 98% of their mean size", "signs": "agree"}, "energy_over_that_at_4.2_Å_eV": {"rev-vdW-DF2": -2.17, "RPBE": -2.26, "BEEF-vdW": -2.3, "r²SCAN+rVV10": -2.45, "range": "0.28 eV, 12% of their mean size", "signs": "agree"}, "in_rev-vdW-DF2": {"move_off_the_site_Å": 1.98, "height_over_the_clean_face's_outermost_atoms_Å": 1.12, "nearest_neighbours_Å": {"Al": [1.89, 1.89]}, "bader_charge_e": -0.95, "largest_move_of_a_film_atom_Å": 0.11, "it_and_its_neighbours_Å": "F 0.00 0.00 1.12; Al -0.01 1.53 0.00; Al 0.99 -1.16 -0.01"}}, {"site_under_the_outermost_atoms_Å": 2.1, "the_guest_lies": "in the site", "formation_energy_eV": {"rev-vdW-DF2": 1.57, "RPBE": 2.03, "BEEF-vdW": 1.8, "r²SCAN+rVV10": 1.79, "range": "0.46 eV, 26% of their mean size", "signs": "agree"}, "energy_over_that_at_4.2_Å_eV": {"rev-vdW-DF2": -0.05, "RPBE": -0.06, "BEEF-vdW": -0.09, "r²SCAN+rVV10": -0.05, "range": "0.04 eV, of values near zero", "signs": "agree"}, "in_rev-vdW-DF2": {"move_off_the_site_Å": 0.67, "height_over_the_clean_face's_outermost_atoms_Å": -2.03, "nearest_neighbours_Å": {"Al": [1.97, 1.97]}, "bader_charge_e": -1.01, "largest_move_of_a_film_atom_Å": 0.29, "it_and_its_neighbours_Å": "F 0.00 0.00 -2.03; Al 0.81 1.80 -2.09; Al 1.76 -0.89 -2.08"}}, {"site_under_the_outermost_atoms_Å": 4.2, "the_guest_lies": "in the site", "formation_energy_eV": {"rev-vdW-DF2": 1.62, "RPBE": 2.09, "BEEF-vdW": 1.88, "r²SCAN+rVV10": 1.84, "range": "0.47 eV, 25% of their mean size", "signs": "agree"}, "in_rev-vdW-DF2": {"move_off_the_site_Å": 0.66, "height_over_the_clean_face's_outermost_atoms_Å": -4.44, "nearest_neighbours_Å": {"Al": [1.97, 1.99]}, "bader_charge_e": -1.03, "largest_move_of_a_film_atom_Å": 0.24, "it_and_its_neighbours_Å": "F 0.00 0.00 -4.44; Al 1.30 1.45 -4.13; Al -0.60 0.75 -6.19"}}], "run_times": ["rev-vdW-DF2 single points on a crystal at several volumes in VASP, 2 runs (1 to 2 atoms): 356 to 381 s each on 16 vCPUs (AMD EPYC).", "RPBE single points on a crystal at several volumes in VASP, 2 runs (1 to 2 atoms): 28 to 41 s each on 16 vCPUs (AMD EPYC).", "BEEF-vdW single points on a crystal at several volumes in VASP, 2 runs (1 to 2 atoms): 380 to 385 s each on 16 vCPUs (AMD EPYC).", "r²SCAN+rVV10 single points on a crystal at several volumes in VASP, 2 runs (1 to 2 atoms): 86 to 106 s each on 16 vCPUs (AMD EPYC).", "a search with the learned potential PET-MAD, 4 runs (72 atoms): 53 to 70 s each on 16 vCPUs (AMD EPYC, Intel Xeon).", "rev-vdW-DF2 relaxation of a slab in VASP, with the learned potential PET-MAD choosing the steps, 8 runs (72 atoms): 609 to 2,382 s each on 16 vCPUs (AMD EPYC, Intel Xeon).", "rev-vdW-DF2 single point on a slab in VASP, with Bader's charges by critic2, 6 runs (72 atoms): 453 to 785 s each on 16 vCPUs (AMD EPYC, Intel Xeon).", "RPBE, BEEF-vdW and r²SCAN+rVV10 single points on a slab in VASP, 4 runs (72 atoms): 1,662 to 3,013 s each on 16 vCPUs (AMD EPYC, Intel Xeon).", "rev-vdW-DF2 test for spin in VASP, 4 runs (72 atoms): 1,270 to 2,135 s each on 16 vCPUs (AMD EPYC, Intel Xeon).", "rev-vdW-DF2 relaxation of a molecule, and its single points in four functionals, in VASP, 2 runs (2 atoms): 132 to 278 s each on 16 vCPUs (AMD EPYC, Intel Xeon)."]}